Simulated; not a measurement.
{"formula": "Pd5InSe2", "space_group": "I4/mmm", "property": "optical response and colour of a metal", "method": {"name": "r²SCAN+rVV10", "program": "dft", "known_error": "In our tests on 21 metals, its reflectance near 633 nm missed the measured one by 4 percentage points in the median, but by 19 to 28 in copper, TiN and AuAl₂, and in an earlier test by 38 in VN."}, "notes": ["The spectrum is that of independent particles, without local fields or spin–orbit coupling. The free electrons' damping isn't calculated, but taken as 0.1 eV. The transitions between bands are smeared by 0.1 eV, and their lifetimes, which would smooth peaks and dips, are left out.", "A reflectance is a flat surface's at normal incidence, and the colour is that of its mirror reflection in daylight. They and ε are means over polarisations. The film is free-standing and has that mean ε, and the sunlight is AM1.5G. The sphere is far smaller than the wavelength, and a value for a range is a mean over photon energy. The dip is the lowest clear local minimum from 390 to 750 nm, and its place is only rough.", "Local fields would change ε most for light polarised perpendicular to its layers.", "The lowest plasmon is taken as the first energy at which ε₁ rises through zero with an ε₂ under 2, or under 5 if that zero is sharp. The strongest peak of energy loss can lie far higher."], "structure": {"cell": {"a": 3.982, "c": 18.275}, "sites": [["Pd", "2a", 0, 0, 0], ["Pd", "8g", 0, 0.5, 0.1097], ["In", "2b", 0, 0, 0.5], ["Se", "4e", 0, 0, 0.1902]], "relaxed_in": "r²SCAN+rVV10", "starting_structure": "a calculated one from the Alexandria database"}, "values": {"unscreened_plasma_energy_of_free_electrons_eV": 2.94, "least_unscreened_plasma_energy_over_polarisations_eV": 1.87, "polarisation_of_plasmon_and_onset": "across c", "lowest_plasmon_eV": 4.61, "interband_onset_eV": null, "width_of_clear_window_above_plasmon_eV": 0.0, "reflectance_percent": {"450 nm": 58, "550 nm": 61, "633 nm": 63, "650 nm": 63}, "permittivity_at_633_nm": {"ε1": -6.0, "ε2": 25}, "dip_in_reflectance": {"wavelength_nm": 480, "reflectance_percent": 55}, "interband_ε2": {"0.5 eV": 33, "0.75 eV": 23, "1 eV": 27, "1.25 eV": 36, "1.5 eV": 34, "2 eV": 24, "3 eV": 11, "5 eV": 4.2}, "plasmonic_quality_−ε1/ε2_at_633_nm": 0.24, "colour_CIELAB": {"L*": 82, "a*": 2, "b*": 3, "C*": 3}, "sunlight_absorbed_by_an_opaque_piece_percent": 41, "daylight_through_a_10_nm_film_percent": 22, "width_of_hyperbolic_range_eV": 0.0, "absorption_of_a_small_sphere_in_water_um2_per_um3": {"400 to 700 nm": 16, "700 to 1350 nm": 3.6}, "mean_interband_ε2_from_800_to_2500_nm": 30}, "ground_state": {"method": "r²SCAN+rVV10", "program": "dft", "energy_above_hull_meV_per_atom": 22, "magnetic_order": "none"}, "notes_on_the_results": {"notes": ["The free electrons' plasma energy is 2.94 eV (3.4 across c and 1.9 along c). The plasmon is given for light polarised across c, where the crystal conducts best. That polarisation's ε₁ first rises through zero at 0.68 eV, but with an ε₂ of 28 that is too damped to count as a plasmon. The lowest zero that is sharp, or has little loss, is the plasmon at 4.61 eV. By axis, the lowest plasmons are: 4.61 eV (a zero at 0.68 eV is too damped) across c and none under 8 eV (a zero at 0.35 eV is too damped) along c.", "Up to 8 eV, the mean ε₂ of the transitions between bands has local peaks of 37 at 1.3 eV and 5.1 at 5.7 eV. For light polarised across c, the ε₂ of the transitions between bands is already over 1 at 0.3 eV, the lowest energy that is looked at, so no onset is given. It is over 1 at the plasmon, so no clear window, in which it would stay under 1, opens there.", "At 633 nm, by axis, ε is −13 + 26i across c and 8.5 + 23i along c. Depending on the polarisation, it reflects 69% across c and 52% along c, a contrast of 17 points.", "Between 0.5 and 5 eV, a small sphere of it in water absorbs with its most prominent peak at 3.93 eV, where its cross-section for each volume is 120 μm² per μm³ and ε is −3.6 + 3.4i for the polarisation that absorbs most. The sphere's plasmon needs ε₁ near −3.5 and a small ε₂.", "From 1.51 eV to 2.42 eV, ε₁ is negative for one polarisation and positive for another, and that is the widest of several such stretches. But to count as hyperbolic it has to be larger in size than ε₂ in both, and no such range is 0.05 eV wide. Within that stretch it comes nearest at 1.88 eV, where ε is −12 + 30i across c and 9.1 + 23i along c."]}, "run_times": {"this_property": ["r²SCAN+rVV10 single point with independent-particle optics (8 atoms, 512 k-points, 68 empty bands, k·p interpolation between the k-points): 56 min on 4 vCPUs (AMD EPYC)."]}}